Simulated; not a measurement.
{"formula": "Ag8GeS6", "space_group": "Pna2_1", "property": "point defect", "of": {"defect": "Al on Ge's site"}, "method": {"name": "HSE06 supercell at one k-point, with the atoms held where r²SCAN left them after a search in PBEsol, and corrected for its size", "program": "VASP 6.6.1, with our DFT code for the band gap and the permittivities, and pydefect 0.10.1 for the correction"}, "notes": ["Charges from +1 to −1 were calculated, in a supercell of 120 atoms whose images lie 13.0 Å apart. There, at one mean-value k-point, away from Γ, VASP relaxed ten defect structures with PBEsol, and then, with r²SCAN, the best at each charge that the defect held. A relaxation stops, often at its first step in the second functional, once it is predicted to gain under 4 meV more in the first or 8 meV in the second, and that gain is counted. One that runs out of steps may have up to 50 meV left. The size correction (after Kumagai and Oba) uses a static permittivity taken as 13.6 to 17.6 by axis. In our DFT code's perturbation theory with r²SCAN a polar vibration is too near zero in frequency to fix the permittivity, and that vibration is taken as real and very soft.", "Only the nearest neighbours are listed, so longer bonds may be left out.", "A shallow level's depth isn't the hybrid's own, since the model takes its mass and permittivity from the study in r²SCAN.", "The remaining notes are on the crystal's structure and ground state.", "r²SCAN puts Cu's and Ag's filled d levels too high, so such a compound's gap is typically 0.6 to 1.1 eV too narrow, and can close."], "caution": "Some of these results are doubtful; see the notes after them.", "values": {"host_band_gap_eV": 1.53, "stable_charges": [0, -1], "transition_levels": [{"charges": "0/-1", "above_valence_band_eV": 0.06, "below_conduction_band_eV": 1.48, "kind": "shallow acceptor"}]}, "structure": {"cell": {"a": 15.187, "b": 7.489, "c": 10.618}, "sites": [["Ag", "4a", 0.0137, 0.0175, 0], ["Ag", "4a", 0.059, 0.2337, 0.2236], ["Ag", "4a", 0.0683, 0.5725, 0.9048], ["Ag", "4a", 0.0911, 0.6064, 0.5825], ["Ag", "4a", 0.1324, 0.2698, 0.7582], ["Ag", "4a", 0.2234, 0.0057, 0.9714], ["Ag", "4a", 0.2305, 0.8765, 0.5755], ["Ag", "4a", 0.2407, 0.6353, 0.7945], ["Ge", "4a", 0.1234, 0.7317, 0.2372], ["S", "4a", 0.004, 0.7274, 0.1164], ["S", "4a", 0.1139, 0.8259, 0.7549], ["S", "4a", 0.1204, 0.2709, -0.0056], ["S", "4a", 0.1217, 0.4942, 0.3631], ["S", "4a", 0.1276, 0.9727, 0.3612], ["S", "4a", 0.2402, 0.7286, 0.1125]], "relaxed_in": "r²SCAN", "starting_structure": "a measured one from the Crystallography Open Database"}, "ground_state": {"method": "r²SCAN", "program": "our DFT code", "energy_above_hull_meV_per_atom": 0, "magnetic_order": "none"}, "notes_on_the_results": {"notes": ["VASP then ran HSE06 on three of the defect's structures and on the perfect cell, with the atoms held. Those are the states that were stable in r²SCAN or might become so, and the hybrid hasn't tested any other charge. The valence-band top is the perfect cell's highest level, moved by r²SCAN's step from its k-point to the true top, and the gap of 1.5 eV is HSE06's by our DFT code.", "As the Fermi level rises through the gap, the defect's charge goes from 0 to −1. (0/−1) is shallow: no deeper state of its hole was found, and a hydrogen-like model with a calculated band mass of 1 free-electron masses binds it by roughly 0.059 eV. No positive state was found to be stable in the gap (though +1 misses by only 0.03 eV).", "Counting from the valence-band top, the study from r²SCAN's energies, in the same gap, has (0/−1) shallow, about 0.059 eV from the valence-band top by a hydrogen-like model.", "At a charge of −1, it has 4 S at 2.25 Å, where Ge had 4 S at 2.22 Å.", "In HSE06 some of the charge is in a band at a charge of 0, so that state is left out.", "These further numbers aren't settled. A state at a charge of 0 isn't counted, since some of the charge is in a band. If it is counted, then by HSE06's own states, at +1, 0 and −1, (0/−1) lies 0.05 eV inside the valence band. The energy of so spread a hole depends on the cell. At its one k-point, the perfect crystal's highest filled level lies 0.10 eV below the valence-band top, and the hole gains up to 0.05 eV by exchange with itself."], "on_the_method": {"known_error": "Only two deep acceptors' levels were checked, which were 0.06 and 0.13 eV deeper than measured."}}, "run_times": {"this_property": ["Our DFT code, r²SCAN single point (60 atoms, 12 k-points): 22 s on 16 vCPUs (AMD EPYC).", "Our DFT code, HSE06 single point (60 atoms, 4 k-points): 5.1 min on 32 vCPUs (AMD EPYC).", "Our DFT code, r²SCAN single point with band energies (60 atoms, 16 k-points, bands at 4 k-points): 32 s on 16 vCPUs (AMD EPYC).", "Our DFT code, r²SCAN DFPT Γ-point phonons, permittivity and Born charges with their ground state (60 atoms, 24 k-points, 90-point k-mesh for the density and further k-points of its own for the field's response): 20 min on 32 vCPUs (AMD EPYC).", "pydefect, finite-size charge corrections, 12 runs: 2 to 3 s each on 4 vCPUs, summing to 28 s.", "Its runs, timed or not, include those on the perfect crystal, and the semilocal search for the defect's structures."]}}